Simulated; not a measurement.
{"conductor": "Al (fcc)", "space_group": "Fm-3m (225)", "shape": "a free-standing (111) film", "atoms_in_the_bare_cut's_repeat": "Al2", "nominal_thickness_nm_at_r²SCAN's_lattice": 0.46, "series": ["The (111) films of Al (fcc)"], "about": "The ballistic conductance counts the channels that are open along the current, with the atoms at rest. It's the most that this perfect periodic structure could pass, with ideal contacts, and isn't a resistivity: a real line conducts far less once it's longer than a mean free path, and roughness can scatter its surface's states most.", "method": "Plane-wave PAW DFT in VASP, in r²SCAN, PBEsol and RPBE, at 450 eV, with the datasets Al, about 15 Å of vacuum and no dipole correction. The structure is r²SCAN's, and in PBEsol and RPBE it's scaled evenly to that method's own bulk volume, without being relaxed again. The self-consistent run, which gives the work function, has a Gaussian smearing of 0.06 eV, and k-points that span 160 Å or more. In its fixed potential we took the bands and their slopes at 894 k-points in r²SCAN, on a mesh that is 4 times as fine near the Fermi level. Our own script then continued each level linearly across its cell of that mesh, found the chemical potential at 300 K, and averaged the number of open channels over the electrons' energies. The bulk's values are calculated likewise, along the same direction. The nominal thickness is that of a layer that holds the conductor's atoms at the bulk's mean volume for an atom. The excess energy is at 0 K, over as much of the bulk crystal as its atoms make. 1 fΩ m² is 10⁻¹⁵ Ω m², and one quantum is 77.5 µS.", "structure_found_by": "It's a flat cut through the crystal. It keeps r²SCAN's bulk lattice along its plane, in the shortest repeat. PBEsol relaxed all its atoms, both as cut and from a shaken start with no symmetry. The shaken one ended no lower, to within 3 meV, so r²SCAN then relaxed the other. Longer repeats and other packings weren't searched, so it needn't be the lowest form, and a real film might reconstruct or break up. r²SCAN's relaxation has 0.1 eV of smearing, and k-points that span 40 Å or more. With those it also tried a start with parallel moments and one with mixed signs. No moment of 0.1 μB stayed that lowers the cell by 3 meV, so the final runs start with no spin.", "tests": "Our sums gave free electrons' exact conductance within 1% in one, two and three dimensions, but they can miscount at a node or a small gap, usually upwards, unless the mesh there is very fine. Several metals' bulk conductances are within about 1% of those that a second code, our DFT code, gave by another method, and CoSi's and CuAl2's within 3%. A finer mesh moved most tested bulks' by at most about 1%. In seven films, of Cu, Ru, Mo, NiAl, MoP, CoSi and NbAs, a cutoff of 600 eV, 5 Å more vacuum, denser k-points or a finer mesh for the bands moved r²SCAN's conductance by at most 1.1%, its excess energy by 0.4% and its work function by 0.03 eV (0.7%). ", "lab_check": "The conductance hasn't been checked against measurements. The work functions missed our check, on 24 clean faces of ten elements, in films of 1.5 nm or more, against Derry, Kern and Worth's recommended values (as arXiv:1902.07811 quotes them). On average r²SCAN's were 0.28 eV (5.9%) off, PBEsol's 0.20 eV (4.2%) and RPBE's 0.41 eV (8.7%), mostly too low, where our mark was 5%. Their changes between faces were 38 to 43% off, against a mark of 35%, though about 89% had the right sign.", "results": {"r²SCAN": {"ballistic_conductance_along": {"[10-1]": {"in_quanta_of_2e2_over_h_per_nm_of_width": 10.8, "per_area_of_the_cross_section_per_fOhm_m2": 1.81, "the_bulk's_per_fOhm_m2": 1.37, "over_the_bulk's": 1.32, "quanta_with_the_chemical_potential_shifted_by_eV": {"-0.2": 9.63, "-0.1": 10.7, "+0.1": 9.51, "+0.2": 8.49}, "conductivity_over_the_bulk's_if_all_states_had_one_lifetime": 1.06}, "[1-21]": {"in_quanta_of_2e2_over_h_per_nm_of_width": 10.9, "per_area_of_the_cross_section_per_fOhm_m2": 1.84, "the_bulk's_per_fOhm_m2": 1.42, "over_the_bulk's": 1.29, "quanta_with_the_chemical_potential_shifted_by_eV": {"-0.2": 9.93, "-0.1": 11.1, "+0.1": 9.56, "+0.2": 8.57}, "conductivity_over_the_bulk's_if_all_states_had_one_lifetime": 1.06}}, "density_of_states_at_the_chemical_potential_per_eV_and_atom_of_the_conductor": 0.582, "the_bulk's_density_of_states": 0.375, "work_function_eV": 4.22, "excess_energy_eV_per_atom": 0.389, "excess_energy_per_nominal_surface_J_m2": 0.91}, "PBEsol": {"lengths_scaled_by": 1.0072, "ballistic_conductance_along": {"[10-1]": {"in_quanta_of_2e2_over_h_per_nm_of_width": 11.4, "per_area_of_the_cross_section_per_fOhm_m2": 1.9, "the_bulk's_per_fOhm_m2": 1.46, "over_the_bulk's": 1.31, "quanta_with_the_chemical_potential_shifted_by_eV": {"-0.2": 10.3, "-0.1": 11.1, "+0.1": 9.94, "+0.2": 8.77}, "conductivity_over_the_bulk's_if_all_states_had_one_lifetime": 1.11}, "[1-21]": {"in_quanta_of_2e2_over_h_per_nm_of_width": 11.5, "per_area_of_the_cross_section_per_fOhm_m2": 1.92, "the_bulk's_per_fOhm_m2": 1.5, "over_the_bulk's": 1.28, "quanta_with_the_chemical_potential_shifted_by_eV": {"-0.2": 10.5, "-0.1": 11.3, "+0.1": 9.95, "+0.2": 8.77}, "conductivity_over_the_bulk's_if_all_states_had_one_lifetime": 1.11}}, "density_of_states_at_the_chemical_potential_per_eV_and_atom_of_the_conductor": 0.6, "the_bulk's_density_of_states": 0.405, "work_function_eV": 4.22, "excess_energy_eV_per_atom": 0.414, "excess_energy_per_nominal_surface_J_m2": 0.95}, "RPBE": {"lengths_scaled_by": 1.0187, "ballistic_conductance_along": {"[10-1]": {"in_quanta_of_2e2_over_h_per_nm_of_width": 11.3, "per_area_of_the_cross_section_per_fOhm_m2": 1.87, "the_bulk's_per_fOhm_m2": 1.44, "over_the_bulk's": 1.3, "quanta_with_the_chemical_potential_shifted_by_eV": {"-0.2": 10.2, "-0.1": 10.9, "+0.1": 10.0, "+0.2": 8.75}, "conductivity_over_the_bulk's_if_all_states_had_one_lifetime": 1.12}, "[1-21]": {"in_quanta_of_2e2_over_h_per_nm_of_width": 11.5, "per_area_of_the_cross_section_per_fOhm_m2": 1.89, "the_bulk's_per_fOhm_m2": 1.48, "over_the_bulk's": 1.28, "quanta_with_the_chemical_potential_shifted_by_eV": {"-0.2": 10.4, "-0.1": 11.1, "+0.1": 10.0, "+0.2": 8.74}, "conductivity_over_the_bulk's_if_all_states_had_one_lifetime": 1.12}}, "density_of_states_at_the_chemical_potential_per_eV_and_atom_of_the_conductor": 0.593, "the_bulk's_density_of_states": 0.411, "work_function_eV": 4.11, "excess_energy_eV_per_atom": 0.327, "excess_energy_per_nominal_surface_J_m2": 0.73}}, "agreement_on_the_conductance_per_area": {"[10-1]": {"range_across_methods_as_percent_of_their_mean": 5, "it_is": "above the bulk's in every method"}, "[1-21]": {"range_across_methods_as_percent_of_their_mean": 4, "it_is": "above the bulk's in every method"}}, "inside_the_film": {"about": "In r²SCAN. The shares of the conductance along [10-1] weigh each state by its projections on the atoms' spheres, which favour d orbitals.", "layers": 2, "spacings_of_the_top_layers_in_the_bulk_and_here_A": [[2.303, 2.406]], "percent_of_the_conductance_by_layer_from_the_top": [["Al", 50.0], ["Al", 50.0]]}, "structure_in_r²SCAN": {"repeat_A": [[2.8202, 0.0, 0.0], [1.4101, 2.4424, 0.0]], "currents'_directions": {"[10-1]": [1.0, 0.0, 0.0], "[1-21]": [0.0, -1.0, 0.0]}, "atoms_A": [["Al", 1.41, 0.814, 7.447], ["Al", 0.0, 0.0, 9.853]]}, "run_times": ["r²SCAN relaxation of a bulk crystal, in VASP, 2 runs (1 atoms): 12 to 28 s each on 16 vCPUs (AMD EPYC).", "r²SCAN bands of a bulk crystal, in VASP (1 atoms): 173 s on 16 vCPUs (AMD EPYC).", "PBEsol relaxation of a bulk crystal, in VASP, 2 runs (1 atoms): 6 to 7 s each on 16 vCPUs (AMD EPYC).", "PBEsol bands of a bulk crystal, in VASP (1 atoms): 65 s on 16 vCPUs (AMD EPYC).", "RPBE relaxation of a bulk crystal, in VASP, 2 runs (1 atoms): 6 to 8 s each on 16 vCPUs (AMD EPYC).", "RPBE bands of a bulk crystal, in VASP (1 atoms): 56 s on 16 vCPUs (AMD EPYC).", "PBEsol relaxation of a film, in VASP, 2 runs (2 atoms): 10 to 20 s each on 16 vCPUs (Intel Xeon).", "r²SCAN relaxation of a film, in VASP (2 atoms): 12 s on 16 vCPUs (Intel Xeon).", "r²SCAN single point of a film, in VASP, 2 runs (2 atoms): 25 to 99 s each on 16 vCPUs (Intel Xeon).", "r²SCAN bands of a film, in VASP (2 atoms): 313 s on 16 vCPUs (AMD EPYC).", "r²SCAN single point of a bulk crystal, in VASP (1 atoms): 964 s on 16 vCPUs (AMD EPYC).", "PBEsol bands of a film, in VASP (2 atoms): 142 s on 16 vCPUs (AMD EPYC).", "PBEsol single point of a bulk crystal, in VASP (1 atoms): 185 s on 16 vCPUs (AMD EPYC).", "RPBE bands of a film, in VASP (2 atoms): 133 s on 16 vCPUs (Intel Xeon).", "RPBE single point of a bulk crystal, in VASP (1 atoms): 319 s on 16 vCPUs (Intel Xeon)."]}